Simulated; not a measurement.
{"formula": "KRuH2Cl8", "space_group": "P-1", "property": "altermagnetism and spin splitting", "method": {"name": "r²SCAN+rVV10", "program": "dft", "known_error": "Its classing of a given order agreed with a second analysis for all 137 antiferromagnets in our tests, so it is as sure as the calculated order and structure."}, "notes": ["The remaining notes are on the crystal's structure and ground state.", "Without a U, the gap in r²SCAN+rVV10 of a compound with moments on an open d shell can be several times too narrow.", "r²SCAN+rVV10 can choose the wrong magnetic order, or give one to a crystal that really has none."], "caution": "The crystal's structure or ground state is in some doubt; see the notes after the results.", "structure": {"cell": {"a": 6.037, "b": 7.418, "c": 6.217, "alpha": 85.5, "beta": 98.32, "gamma": 102.09}, "sites": [["K", "1a", 0, 0, 0], ["Ru", "1e", 0.5, 0.5, 0], ["H", "2i", 0.3712, 0.8028, 0.5934], ["Cl", "2i", 0.2042, 0.8936, 0.5502], ["Cl", "2i", 0.1452, 0.438, 0.8028], ["Cl", "2i", 0.4303, 0.7706, 0.1082], ["Cl", "2i", 0.3515, 0.3396, 0.301]], "relaxed_in": "r²SCAN+rVV10", "starting_structure": "a calculated one from the Alexandria database"}, "values": {"is_altermagnet": false, "largest_spin_moment_within_a_sphere_μB": 1.74}, "ground_state": {"method": "r²SCAN+rVV10", "program": "dft", "energy_above_hull_meV_per_atom": 6, "magnetic_order": "antiferromagnetic"}, "notes_on_the_results": {"notes": ["In the calculated order, spins are opposed in all of the Ru–Ru pairs at 6.04 Å and in all at 6.22 Å. The real crystal's pattern can be another.", "It isn't an altermagnet, since a translation takes one spin's atoms to the other's, which makes the two spins' bands the same at every k-point. None of the orders that were searched is one.", "The remaining notes are on the crystal's structure and ground state.", "The crystal's relaxation moved far from the starting structure.", "The crystal's strongest bonds, judged by their lengths, formed layers before its relaxation, and now form a three-dimensional network.", "The ground state leaves out spin–orbit coupling, which is strong on Ru, and can change or remove the moments, and with them the order and any gap."]}}